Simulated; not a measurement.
{"formula": "Y6GeS4", "space_group": "Cmcm", "property": "orbital make-up of the electronic states", "method": {"name": "r²SCAN, with Löwdin's projections of the states", "program": "our DFT code", "known_error": "In our tests on 61 crystals, our DFT code and VASP agreed within 0.05 eV on a centre and 1 point on a share nine times in ten, but another choice of orbitals often changes a share by 10 to 60% of itself, and typically moves a centre by 0.1 eV, or by 0.3 for an early metal's d and 0.7 for a metal's p."}, "notes": ["Our DFT code projects the states on free atoms' orbitals, made orthogonal by Löwdin's method, and our own script averages over energy, so counts and shares are approximate.", "A shell's centre is the mean energy of the middle 80% of its filled states, over all its element's atoms, and its marks are the means around their 10% and 90% points. Its count includes its share of the bonds, so a formally empty shell has one too.", "Energies are from the Fermi level, and states are counted down to −17 eV. A shell may have gaps between its marks, so its centre is a mean and needn't be a level. Weight in a distant band can pull a mark far out, and the centre too.", "Densities of states are of both spins, and are converged to about 5%, except beside narrow peaks and in dips. Those at the Fermi level are averaged over about 0.1 eV, so beside a steep edge they take in its tail.", "The rest of the states lies in shells that aren't named, such as most elements' outer s, or in no orbital, as between the atoms. Most metals' empty p shells aren't projected on, so their neighbours' counts and shares take in part of that weight.", "The d shell of Y is wide enough to take in part of the neighbours' states, so its weight in the filled states and at the Fermi level can be too high."], "structure": {"cell": {"a": 3.957, "b": 12.801, "c": 19.808}, "sites": [["Y", "4a", 0, 0, 0], ["Y", "4c", 0, 0.1698, 0.25], ["Y", "8f", 0, 0.2723, 0.5854], ["Y", "8f", 0, 0.4513, 0.165], ["Ge", "4c", 0, 0.8345, 0.25], ["S", "8f", 0, 0.0905, 0.124], ["S", "8f", 0, 0.3621, 0.0402]], "relaxed_in": "r²SCAN", "starting_structure": "a calculated one from the Alexandria database"}, "values": {"filled_shells": {"Y 4d": {"electrons_per_atom": 2.1, "centre_eV": null, "lower_mark_eV": null, "upper_mark_eV": -0.3}, "Ge 4s": {"electrons_per_atom": 1.4, "centre_eV": -8.5, "lower_mark_eV": -8.8, "upper_mark_eV": -7.5}, "Ge 4p": {"electrons_per_atom": 3.3, "centre_eV": -2.28, "lower_mark_eV": -3.0, "upper_mark_eV": -1.2}, "S 3p": {"electrons_per_atom": 4.6, "centre_eV": -5.44, "lower_mark_eV": -6.4, "upper_mark_eV": -4.7}}, "states_at_the_fermi_level_per_eV_per_atom": 0.44, "mean_states_per_eV_per_atom_in_ranges_from_the_fermi_level": {"−1.5 to 0 eV": 0.38, "−0.3 to 0 eV": 0.52, "0 to 0.3 eV": 0.56, "0 to 1.5 eV": 0.54}, "shares_at_the_fermi_level_percent": {"Y 4d": 83, "S 3p": 5, "Ge 4p": 2, "the rest": 10}, "states_at_the_fermi_level_per_eV_per_atom_of_its_element": {"Y 4d": 0.67, "Ge 4s": 0.01, "Ge 4p": 0.094, "S 3p": 0.059}}, "ground_state": {"method": "r²SCAN", "program": "our DFT code", "energy_above_hull_meV_per_atom": 24, "magnetic_order": "none"}, "notes_on_the_results": {"notes": ["Part of Y 4d lies far down, among the s bands, which pull its lower mark down to −9.7 eV, and can pull its centre too, which comes out at −3.15 eV, so neither is given as a value.", "Within 1.5 eV of the Fermi level the density of states, per eV and atom and averaged over about 0.1 eV, is highest (0.67) at the upper end of that range. Within 1.5 eV of the Fermi level it is lowest (0.20) at −1.25 eV."]}, "run_times": {"this_property": ["Our DFT code, r²SCAN single point with density of states (22 atoms, 243 k-points, 1,156-point k-mesh for the density of states): 1.9 min on 16 vCPUs (AMD EPYC)."]}}